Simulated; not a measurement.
{"formula": "CaSiF6", "space_group": "Fm-3m", "property": "Seebeck coefficient against doping and temperature", "of": {"carriers": "holes"}, "method": {"name": "Boltzmann equation at a constant relaxation time, on HSE06's bands with spin–orbit coupling, as our own script fitted them to its levels and r²SCAN's", "program": "The DFT code and BoltzTraP2 26.3.1", "known_error": "In our only tests with gaps over 1 eV in r²SCAN, on three oxides and TiCoSb, whose gaps reach 2.2 eV, it fell short of all 14 measured coefficients, typically by a third."}, "notes": ["BoltzTraP2 interpolated the bands from 32 k-points that symmetry leaves distinct, and misses further points near the edges by about 1 meV.", "Each mass is that of one parabolic band with as many holes and the same conductivity or Seebeck coefficient.", "While one sign of carrier conducts, the coefficient depends on how the relaxation time changes with energy, and not on its length. The second set of values has scattering in proportion to the density of states, which in doped crystals missed measurements by more, nearly always falling short, and sometimes had the wrong sign.", "Doping only moves the Fermi level in the static crystal's bands, which is crude at 10²¹ per cm³. Phonon drag and polarons are left out, and whether the crystal can be so doped or so heated isn't calculated.", "The remaining notes are on the crystal's structure and ground state.", "The gap of a halide in r²SCAN is typically 25 to 35% too narrow, by our tests."], "caution": "Some of these results are doubtful; see the notes after them.", "structure": {"cell": {"a": 7.866}, "sites": [["Ca", "4a", 0, 0, 0], ["Si", "4b", 0.5, 0.5, 0.5], ["F", "24e", 0.2851, 0, 0]], "relaxed_in": "r²SCAN", "starting_structure": "a calculated one, made by putting other elements into a structure from the Materials Project or the Crystallography Open Database and relaxing it with the learned potential PET-OMat"}, "values": {"net_doping_per_cm3": [1e+18, 1e+19, 1e+20, 1e+21], "seebeck_coefficient_microvolt_per_K": {"300 K": [843, 645, 446, 248], "600 K": [890, 692, 493, 294], "900 K": [915, 717, 518, 319]}, "seebeck_coefficient_with_scattering_by_density_of_states_microvolt_per_K": {"300 K": [817, 619, 421, 227], "600 K": [879, 680, 482, 284], "900 K": [915, 717, 518, 320]}, "conductivity_over_relaxation_time_1e18_per_ohm_m_s": {"300 K": [0.0045, 0.045, 0.45, 4.4], "600 K": [0.0035, 0.035, 0.35, 3.4], "900 K": [0.0028, 0.028, 0.28, 2.8]}, "fermi_level_below_the_valence_band_top_eV": {"300 K": [-0.19, -0.13, -0.07, -0.01], "600 K": [-0.44, -0.32, -0.2, -0.08], "900 K": [-0.7, -0.52, -0.34, -0.16]}, "conductivity_mass_in_electron_masses": {"300 K": [6.2, 6.2, 6.3, 6.3], "600 K": [8.0, 8.0, 8.0, 8.2], "900 K": [10, 10, 10, 10]}, "seebeck_mass_in_electron_masses": {"300 K": [15, 15, 15, 14], "600 K": [11, 11, 11, 10], "900 K": [8.7, 8.7, 8.7, 8.5]}, "highest_power_factor_over_relaxation_time_1e10_W_per_m_K2_s": {"300 K": 27, "600 K": 30, "900 K": 28}, "doping_at_that_power_factor_per_cm3": {"300 K": 1e+21, "600 K": 1e+21, "900 K": 1e+21}, "seebeck_coefficient_at_that_power_factor_microvolt_per_K": {"300 K": 248, "600 K": 294, "900 K": 319}, "gap_of_these_bands_eV": 9.71}, "ground_state": {"method": "r²SCAN", "program": "dft", "energy_above_hull_meV_per_atom": 0, "magnetic_order": "none"}, "notes_on_the_results": {"notes": ["The holes are so heavy that they may hop rather than move in bands, which the calculation assumes.", "The bands are r²SCAN's, corrected by a fit to HSE06's own levels at 39 k-points. Near the edges the fit misses a point that is left out of it by about 1 meV, on average.", "The bands have a gap of 9.71 eV, against a gap of 8.32 eV in r²SCAN with spin–orbit coupling.", "Within 0.3 eV of their top, the valence bands have maxima at Γ (one valley, shared by 2 bands) and at Γ (one valley, 0.04 eV lower).", "The highest power factor is sought among the dopings of 10¹⁷ to 10²¹ per cm³ that give the coefficient the carriers' own sign, and leave the Fermi level within 0.5 eV of the gap. At 300, 600 and 900 K it is still rising at one of those limits."]}, "run_times": {"this_property": ["r²SCAN+SOC single point with band energies, 3 runs (8 atoms, 4×4×4 k-mesh): from 6 s (bands at 2 k-points) to 10 s (bands at 20 k-points) on 4 vCPUs (AMD EPYC), summing to 24 s.", "r²SCAN+SOC single point with band energies (8 atoms, 4×4×4 k-mesh, bands at 38 k-points): 7 s on 16 vCPUs (AMD EPYC).", "Gaussian-process model of a hybrid's correction to the bands, 3 runs: 1 to 2 s each on 4 vCPUs (AMD EPYC), summing to 4 s.", "HSE06+SOC single point with band energies, 2 runs (8 atoms, 4×4×4 k-mesh, light settings): 33 s (bands at 7 k-points) and 36 s (bands at 24 k-points) on 16 vCPUs (AMD EPYC).", "BoltzTraP2, band interpolation and Boltzmann transport (8 atoms, 10 bands, 32 irreducible k-points): 8 s on 4 vCPUs (Intel Xeon).", "BoltzTraP2, band interpolation and search for valleys (8 atoms, 10 bands, 32 irreducible k-points): 2 s on 4 vCPUs (AMD EPYC).", "Together these used 23 vCPU-minutes."]}}